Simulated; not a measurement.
{"formula": "CuMg9O10", "space_group": "C2/m", "property": "surface energy and band edges", "of": {"face": "(1 1 3)", "termination": "CuMg9O10, with CuMg9O10 at 2.12 Å beneath it as cut"}, "method": {"name": "r²SCAN on a slab", "program": "dft", "known_error": "Magnets with a gap are untested, and on ten faces of other crystals ionisation energies were on average 0.8 eV too low in r²SCAN and 0.4 eV off in HSE06, and up to 1.7 and 1.1 too low."}, "notes": ["The slab was started in the crystal's magnetic order, and no other was tried at the face.", "The moments are sizes, for each element's outermost atoms, however deep those lie. Each is within a sphere whose radius is about 0.4 of its atom's shortest bond, so a change in that bond at the face changes the value by that alone.", "The cut breaks 20.5 Mg–O (2.07 to 2.13 Å) and 2.3 Cu–O (2.18 Å) bonds per nm², for the two new faces together.", "The slab's atoms weren't shaken in DFT, so any distortion that orders the orbitals at the face may have been missed. In our tests with a U on six faces whose ions have a choice of orbitals, shaking lowered two surface energies, by 12 and 23%.", "The slab is bare and stoichiometric. A learned potential (PET-OMat) chose its cut and starting positions, from which r²SCAN relaxed it, with its middle held. A reconstruction may have been missed.", "The remaining notes are on the crystal's structure and ground state.", "r²SCAN can choose the wrong magnetic order, or give one to a crystal that really has none."], "caution": "The crystal's structure or ground state is in some doubt; see the notes after the results.", "values": {"surface_energy_J_per_m2": 0.98, "ionisation_energy_eV": 3.96, "electron_affinity_eV": 3.32, "gap_at_face_eV": 0.64, "tensile_surface_stress_averaged_over_directions_N_per_m": 4.5, "outer_atoms_move_out_from_slab_middle_A": {"O": {"least": 0.01, "greatest": 0.24}, "Mg": 0.0, "Cu": 0.16}, "moment_within_spheres_of_topmost_atoms_μB": {"Cu": 0.66}, "their_moment_within_spheres_in_the_crystal_μB": {"Cu": 0.69}}, "structure": {"cell": {"a": 12.827, "b": 2.993, "c": 9.899, "beta": 101.32}, "sites": [["Cu", "2a", 0, 0, 0], ["Mg", "2d", 0, 0.5, 0.5], ["Mg", "4i", 0.1009, 0, 0.3022], ["Mg", "4i", 0.1995, 0, 0.6004], ["Mg", "4i", 0.3023, 0, 0.898], ["Mg", "4i", 0.403, 0, 0.2004], ["O", "4i", 0.0498, 0, 0.6493], ["O", "4i", 0.1468, 0, 0.9523], ["O", "4i", 0.2517, 0, 0.2484], ["O", "4i", 0.3491, 0, 0.5487], ["O", "4i", 0.4468, 0, 0.8408]], "relaxed_in": "r²SCAN", "starting_structure": "a calculated one from the Materials Project", "slab": {"atoms": 320, "thickness_A": 16.9, "surface_cell": {"a": 13.17, "b": 13.36, "gamma": 89.4}}}, "ground_state": {"method": "r²SCAN", "program": "dft", "energy_above_hull_meV_per_atom": 29, "magnetic_order": "antiferromagnetic"}, "notes_on_the_results": {"notes": ["HSE06 wasn't run on this slab, and so gives no band edges, but it gives the crystal a gap of 3.17 eV.", "The remaining notes are on the crystal's structure and ground state.", "Without a U, the gap in r²SCAN of a compound with moments on an open d shell can be several times too narrow."]}, "run_times": {"this_property": ["The learned potential PET-OMat, first guess at the structure, which DFT may not use (40 atoms): 9 s on 4 vCPUs (AMD EPYC).", "The learned potential PET-OMat, screening and relaxations of candidate slabs, 6 runs: from 11 s (at most 96 atoms) to 13 min (at most 200 atoms, 13 faces) on 16 vCPUs, summing to 22 min.", "r²SCAN relaxation in a fixed cell, 6 runs (spin-polarised, cell with vacuum): from 3.0 min (200 atoms, 4 k-points, 5 steps) to 8.4 min (160 atoms, 13 k-points, 4 steps) on 16 vCPUs (AMD EPYC), summing to 35 min.", "r²SCAN relaxation in a fixed cell (240 atoms, 13 k-points, spin-polarised, cell with vacuum, 6 steps): 14 min on 32 vCPUs (AMD EPYC).", "r²SCAN single point, 11 runs (spin-polarised): from 20 s (40 atoms, 90 k-points) to 19 min (160 atoms, 38 k-points, cell with vacuum) on 16 vCPUs (AMD EPYC), summing to 54 min.", "r²SCAN single point, 2 runs (240 atoms, 38 k-points, spin-polarised, cell with vacuum): 22 to 26 min each on 32 vCPUs (Intel Xeon).", "r²SCAN single point with band energies, 4 runs (spin-polarised): from 10 s (40 atoms, 24 k-points, bands at 1 k-point) to 21 min (320 atoms, 9 k-points, bands at 14 k-points, cell with vacuum) on 16 vCPUs (AMD EPYC), summing to 36 min.", "HSE06 single point with band energies (40 atoms, 24 k-points, bands at 2 k-points, spin-polarised): 80 s on 16 vCPUs (AMD EPYC).", "HSE06 single point (120 atoms, 6 k-points, spin-polarised, cell with vacuum): 18 min on 16 vCPUs (AMD EPYC).", "Together these used 77 vCPU-hours.", "These runs were for 4 cuts of its faces together."]}}